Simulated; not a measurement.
{"formula": "Al6Ge5", "space_group": "R-3c", "property": "surface energy and band edges", "of": {"face": "(0 0 0 1)", "termination": "Ge, with 3 Al at 0.61 Å beneath it as cut"}, "method": {"name": "r²SCAN on a slab, with HSE06 for the band edges that are marked so", "program": "dft", "known_error": "In our tests on ten faces, ionisation energies were on average 0.4 eV off in HSE06 and 0.8 in r²SCAN, and up to 1.1 and 1.7 too low (MgO), and seven faces' affinities 0.3 and 0.4 eV off on average, and up to 0.9 and 1.2; the surface energy is untested."}, "notes": ["The band edges given are the crystal's own.", "Broken Ge–Ge bonds may be left dangling, and a face that rebonds can have a far lower energy and other band edges.", "The surface stress is rough: in our test on one face of a metal, it went from 0.8 to 1.9 N/m with the mesh and the thickness.", "The cut breaks 10.6 Al–Ge (2.55 to 2.63 Å), 2.6 Al–Al (2.76 Å) and 1.8 Ge–Ge (2.48 Å) bonds per nm², besides 5.3 Al–Al (3.22 Å) contacts, for the two new faces together.", "The slab is bare and stoichiometric. A learned potential (PET-OMat) chose its cut and starting positions, from which r²SCAN relaxed it, with its middle held. A reconstruction may have been missed."], "caution": "Some of these results are doubtful; see the notes after them.", "values": {"surface_energy_J_per_m2": 0.87, "ionisation_energy_eV": 5.06, "electron_affinity_eV": 4.38, "ionisation_energy_hse06_eV": 5.12, "electron_affinity_hse06_eV": 4.29, "work_function_eV": 4.89, "gap_at_face_eV": 0.0, "tensile_surface_stress_averaged_over_directions_N_per_m": -0.3, "outer_atoms_move_out_from_slab_middle_A": {"Ge": 0.65}}, "structure": {"cell": {"a": 11.455, "c": 11.666}, "sites": [["Al", "36f", 0.0763, 0.2389, 0.4091], ["Ge", "12c", 0, 0, 0.1436], ["Ge", "18e", 0.35, 0, 0.25]], "relaxed_in": "r²SCAN", "starting_structure": "a calculated one from the Materials Project", "slab": {"atoms": 110, "thickness_A": 19.4, "surface_cell": {"a": 11.46, "b": 11.45, "gamma": 60.0}}}, "ground_state": {"method": "r²SCAN", "program": "dft", "energy_above_hull_meV_per_atom": 47, "magnetic_order": "none"}, "notes_on_the_results": {"notes": ["Relaxing forms new Al–Ge bonds of 2.74 Å in place of severed ones.", "It moves Al atoms by up to 1.3 Å, so the values are of a face that has rearranged, and may no longer end as it was cut.", "The surface energy isn't converged with thickness: a thinner slab gives 0.79 J/m².", "The face has states of its own at the Fermi level. Moments or a larger reconstruction could open a gap and lower the energy.", "HSE06 was run on a mesh that is coarse for a slab with no gap, so its band edges are less sure.", "The surface stress isn't converged with thickness: a thinner slab gives -0.6 N/m.", "The remaining notes are on the crystal's structure and ground state.", "At its size, the gap in r²SCAN is typically 20 to 40% too narrow, by our tests, and can be under half the real one."]}, "run_times": {"this_property": ["The learned potential PET-OMat, first guess at the structure, which DFT may not use (22 atoms): 9 s on 4 vCPUs (AMD EPYC).", "The learned potential PET-OMat, screening and relaxations of candidate slabs, 4 runs: from 48 s (at most 128 atoms, 1 face) to 9.1 min (at most 128 atoms, 12 faces) on 16 vCPUs, summing to 16 min.", "r²SCAN relaxation in a fixed cell, 8 runs (cell with vacuum): from 1.9 min (66 atoms, 4 k-points, 8 steps) to 8.8 min (44 atoms, 25 k-points, 17 steps) on 16 vCPUs, summing to 38 min.", "r²SCAN single point, 11 runs: from 21 s (22 atoms, 425 k-points) to 3.9 min (66 atoms, 64 k-points, cell with vacuum) on 16 vCPUs, summing to 13 min.", "r²SCAN single point, 2 runs (22 atoms): 11 s (81 k-points) and 25 s (84 k-points) on 4 vCPUs (AMD EPYC).", "r²SCAN single point with band energies (88 atoms, 12 k-points, bands at 14 k-points, cell with vacuum): 4.8 min on 16 vCPUs (Intel Xeon).", "r²SCAN single point with band energies (22 atoms, 54 k-points, bands at 1 k-point): 13 s on 4 vCPUs (AMD EPYC).", "HSE06 single point with band energies (22 atoms, 54 k-points, bands at 6 k-points): 5.9 min on 16 vCPUs (Intel Xeon).", "HSE06 single point (66 atoms, 6 k-points, cell with vacuum): 24 min on 32 vCPUs (AMD EPYC).", "HSE06 single point, 2 runs (cell with vacuum): 13 min (66 atoms, 4 k-points) and 53 min (44 atoms, 9 k-points) on 16 vCPUs.", "Together these used 51 vCPU-hours.", "These runs were for 3 cuts of its faces together."]}}